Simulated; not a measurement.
{"formula": "ZrNiPtIn", "space_group": "F-43m", "property": "relaxed structure and formation energy", "method": {"name": "r²SCAN", "program": "dft", "known_error": "On alloys and other crystals with few anions or none in our tests, it missed measured formation enthalpies by 0.05 eV per atom and volumes by 1.5% on average. Its competing phases and elements may have used any of our builds. Put on one zero, their energies agreed within 0.13 meV per atom in nine of ten, but about one magnetic run in fifty ended in another state."}, "notes": ["A learned potential took the relaxation's first steps, and DFT finished it. No distortion of lower symmetry was looked for, except any that an order of spins or orbitals brings, so the crystal may be unstable against one.", "The values with spin–orbit coupling rest on a further run, with no atom moved. All the others leave it out.", "The hull is built from a list of measured and predicted phases of these elements, in the same method. Most of those were relaxed by a learned potential and then loosely by DFT, which in a few left the potential's cell as it was.", "In our tests the cohesive energies of 22 transition metals missed by 0.4 eV per atom on average, and a compound carries its elements' errors in proportion.", "The states at the Fermi level are averaged over about 0.1 eV.", "Our list of phases has no other structure of this formula, so none was compared."], "structure": {"cell": {"a": 6.462}, "sites": [["Zr", "4a", 0, 0, 0], ["Ni", "4c", 0.25, 0.25, 0.25], ["Pt", "4d", 0.75, 0.75, 0.75], ["In", "4b", 0.5, 0.5, 0.5]], "relaxed_in": "r²SCAN", "before_relaxation": {"source": "a calculated one from the Open Quantum Materials Database", "space_group": "F-43m", "cell": {"a": 6.507}, "sites": [["Zr", "4a", 0, 0, 0], ["Ni", "4c", 0.25, 0.25, 0.25], ["Pt", "4d", 0.75, 0.75, 0.75], ["In", "4b", 0.5, 0.5, 0.5]]}}, "values": {"formation_energy_eV_per_atom": -0.676, "energy_above_hull_meV_per_atom": 69, "cohesive_energy_eV_per_atom": 5.28, "band_gap_eV": 0.0, "states_at_fermi_level_per_eV_per_atom": 0.67, "unenhanced_sommerfeld_coefficient_mJ_per_K2_per_mol_of_atoms": 1.58, "density_g_per_cm3": 11.32, "volume_Å3_per_atom": 16.87, "magnetic_order": "none", "formation_energy_with_spin_orbit_eV_per_atom": -0.667, "band_gap_with_spin_orbit_eV": 0.0, "states_at_fermi_level_with_spin_orbit_per_eV_per_atom": 0.67, "dimensions_of_bonding": 3, "is_polar": false, "nearest_neighbours_Å": {"Ni–In": 2.8, "Zr–Ni": 2.8, "Zr–Pt": 2.8}, "neighbours": {"Zr": "4 Ni at 2.80 Å, 4 Pt at 2.80 Å and 6 In at 3.23 Å", "Ni": "4 Zr at 2.80 Å, 4 In at 2.80 Å and 6 Pt at 3.23 Å", "Pt": "4 Zr at 2.80 Å, 4 In at 2.80 Å and 6 Ni at 3.23 Å", "In": "4 Ni at 2.80 Å, 4 Pt at 2.80 Å and 6 Zr at 3.23 Å"}, "lowest_mixture_of_other_formulas": [{"formula": "Zr2Pt2In", "space_group": "P4_2/mnm", "share_of_atoms": 0.446, "formation_energy_eV_per_atom": -1.063, "structure_is_from": "our own calculations"}, {"formula": "ZrNi4In", "space_group": "F-43m", "share_of_atoms": 0.321, "formation_energy_eV_per_atom": -0.382, "structure_is_from": "the Materials Project"}, {"formula": "PtIn2", "space_group": "Fm-3m", "share_of_atoms": 0.161, "formation_energy_eV_per_atom": -0.608, "structure_is_from": "the Materials Project"}, {"formula": "ZrNi2Pt", "space_group": "Cmcm", "share_of_atoms": 0.071, "formation_energy_eV_per_atom": -0.709, "structure_is_by_analogy": true}], "energy_above_that_mixture_meV_per_atom": 69}, "notes_on_the_results": {"notes": ["The formation energy is relative to ω-Zr (lower in r²SCAN than its usual form), ferromagnetic fcc Ni, fcc Pt and tetragonal In.", "No lower state came from starting with parallel or opposed spins."]}, "run_times": {"relaxation_and_ground_state": ["The learned potential PET-OMat, first guess at the structure, which DFT may not use (4 atoms): 17 s on 4 vCPUs (Intel Xeon).", "r²SCAN single point, 7 runs: from 4 s (4 atoms, 8×8×8 k-mesh, light settings) to 23 s (8 atoms, 256 k-points, spin-polarised, light settings) on 4 vCPUs (AMD EPYC), summing to 66 s.", "r²SCAN relaxation, 2 runs (4 atoms): 10 s (8×8×8 k-mesh, 4 steps) and 19 s (15×15×15 k-mesh, 3 steps) on 4 vCPUs (AMD EPYC).", "r²SCAN single point with band energies (4 atoms, 9×9×9 k-mesh, bands at 132 k-points): 13 s on 4 vCPUs (AMD EPYC).", "r²SCAN single point with density of states (4 atoms, 13×13×13 k-mesh): 11 s on 4 vCPUs (AMD EPYC).", "r²SCAN+SOC single point with density of states (4 atoms, 13×13×13 k-mesh): 10 s on 16 vCPUs (AMD EPYC).", "Together these used 12 vCPU-minutes."]}}